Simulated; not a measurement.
{"formula": "NaAsI4", "space_group": "C2/c", "property": "Bader charges", "method": {"name": "r²SCAN+rVV10, with Bader's analysis of the density", "program": "our DFT code", "known_error": "In our tests on over 100 crystals, our DFT code's and VASP's mean charges of an element differed by 0.01 e in the median, and by about 0.3 e at most, in perchlorates, where our DFT code's match a calculation with all the electrons."}, "notes": ["Sites are numbered by element in the order of the structure's list, and are given only where an element's atoms differ by 0.05 e or more.", "A Bader charge is not an oxidation state: in a salt it's usually smaller, and in an alloy it also counts how the atoms share the space.", "Our own script averages the atoms' charges, and gives any maximum of the density on a bond between two like atoms of a non-metal or metalloid to those atoms.", "The values leave out spin–orbit coupling.", "The remaining notes are on the crystal's structure and ground state.", "The gap of a halide in r²SCAN+rVV10 is typically 25 to 35% too narrow, by our tests.", "With spin–orbit coupling a gap in r²SCAN+rVV10 is usually too narrow, so it needn't be nearer the real one than the gap without."], "structure": {"cell": {"a": 8.661, "b": 16.782, "c": 7.311, "beta": 123.56}, "sites": [["Na", "4e", 0, 0.0738, 0.25], ["As", "4e", 0, 0.5833, 0.25], ["I", "8f", 0.213, 0.3083, 0.7277], ["I", "8f", 0.2359, 0.4388, 0.2215]], "relaxed_in": "r²SCAN+rVV10", "starting_structure": "a calculated one from the Alexandria database"}, "values": {"mean_charges_e": {"Na": 0.86, "As": 0.66, "I": -0.38}, "charges_of_unlike_sites_e": {"I1": -0.3, "I2": -0.46}, "mean_basin_volumes_Å3": {"Na": 10.0, "As": 19.3, "I": 47.8}}, "ground_state": {"method": "r²SCAN+rVV10", "program": "our DFT code", "energy_above_hull_meV_per_atom": 41, "magnetic_order": "none"}, "run_times": {"this_property": ["Our DFT code, r²SCAN+rVV10 single point with Bader charges (12 atoms, 90 k-points): 21 s on 16 vCPUs (Intel Xeon)."]}}